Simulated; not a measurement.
{"step": "Zr(Cp)* → Zr* + (Cp)*", "abbreviations": {"Cp": "cyclopentadienyl, C5H5"}, "face": "ZrSi₂(021)", "about": "Part of a network of reactions for the thermal atomic layer deposition of ZrSi2 on itself. The slab was cut from the crystal at rev-vdW-DF2's lattice (a = 3.698, b = 14.789, c = 3.674 Å), and is 8.9 Å thick, with its lowest 56% of atoms held and Si outermost. In rev-vdW-DF2 it had the lowest surface energy, by only 2.8%, of 36 endings of 9 low-index faces that aren't polar, each in its smallest cell, at chemical potentials midway between those of the film's equilibria with its two neighbouring solids. In rev-vdW-DF2's tests of this slab with Cl, CO and an adatom, a finer k-mesh than the energies' moved an energy of adsorption by up to 0.02 eV (1.3%), a wider cell (where the site was the same) by 0.03 eV (2.3%), and more held layers by 0.10 eV (7.1%), where the percentages are of those energies' mean size. By rev-vdW-DF2's static energies this ending would take up more Si even at the film's Si-poor limit, so a lone fragment here binds to a face that would probably be partly covered.", "method": "Plane-wave PAW DFT in our DFT code. rev-vdW-DF2 made the structures and vibrations, from starts that learned potentials proposed, and r²SCAN+rVV10, optB88-vdW and RPBE are single points on those structures. optB88-vdW is close kin to rev-vdW-DF2, so their agreement shows little, and RPBE has no dispersion, so it binds large fragments too weakly. A star marks what is adsorbed. Each fragment is alone in its cell on a clean face, where a film that grows is crowded and rough. Energies are electronic, with no zero-point energy unless they say so. The slab is Zr18Si36, with its lowest 30 atoms held, in a cell of 0.92 nm² by 27.5 Å, with a dipole correction. Its k-mesh is 2×2 shifted for structures and 3×3 for energies, which are extrapolated from a Gaussian smearing of 0.2 eV. Each energy had a search for lower electronic states. rev-vdW-DF2's also tested for a magnet, and the other methods have spin only where it found one. Wavenumbers are with the slab held still, so by the reduced mass the stretch of a bond to one of its atoms is too low, by up to about half where that atom is much the lighter. Reactants and products are each at their lowest found, and apart, from runs that aren't among those timed here. Atoms count as bonded within 1.22 times the sum of their covalent radii plus 0.1 Å, and hollows of different stacking aren't told apart.", "search": "The learned potential PET-MAD began 32 scans, and refined the lowest, which it also tried at 24 other places. Another learned potential climbed from 32 copies of the lowest tops. DFT tried 1 of the lowest paths, and a lower one may exist. Moves between sites and conformers are taken to be faster than the step. One calculator jumped between all these structures, which is the likely cause of any warning on its trajectory's energy.", "known_errors": ["Against 15 barriers of small molecules on Ru, Rh, Ir and NiAl, derived from measurements (three are those of functionals that match molecular beams, one of them RPBE), the mean absolute error was 0.41 eV (46% of the mean size) in rev-vdW-DF2, 0.50 (55%) in r²SCAN+rVV10, 0.35 (39%) in optB88-vdW and 0.16 (18%) in RPBE. On average rev-vdW-DF2 put the 7 from the gas 0.56 eV (77%) too low, the 5 splittings on the surface 0.29 eV (31%) too low and the 3 recombinations 0.28 eV (22%) too high. In rev-vdW-DF2, 29 differences between them of over 0.2 eV (0.87 on average) were 58% off, and 86% had the right sign. So rev-vdW-DF2 missed our pass mark (0.2 eV and 25%, with differences under 50% off and 85% right in sign). RPBE met it. Trends between faces are barely tested. No measured case had a halogen, a precursor or a large ligand, or was on Mo or a silicide.", "In all 26 whole reactions that were checked against tabulated enthalpies (of metal halides, carbonyls and RuO₄), all four methods put the way from the gaseous precursor to the film too far uphill, by a mean 1.6 to 1.9 eV a molecule (47% to 57% of the mean size). Their spread doesn't show this error, and how it's shared among the steps is unknown.", "A random 162 steps were searched again on PET-MAD alone, about three times as hard and from another seed. In rev-vdW-DF2 its top was over 0.1 eV lower (about 14% of a typical barrier) in 24, and that much higher in 11. Only 10 of the lower ones were converged saddles that lead to the products, and those were at most 0.5 eV lower.", "As a test of the program alone, VASP made r²SCAN+rVV10 single points on the same structures for 1099 steps of smaller fragments without spin. Its barriers differed from our DFT code's by a mean 0.004 eV (0.6% of their mean size), and by at most 0.03."], "outcome": "The top is a saddle that was converged on DFT's forces, with a negative curvature along its mode. DFT relaxations from its two sides gave the structures before and after it. Those could stop at 0.05 eV/Å, so either may be a shelf and no true minimum. It's the highest point of a path of several stages, not all of which DFT followed. The reactants are still whole on both sides of this saddle, so it only changes how they're bound. A further search went on from there towards the products, and its top lies 0.24 eV lower in rev-vdW-DF2.", "top_above_the_reactants_eV": {"rev-vdW-DF2": 2.99, "r²SCAN+rVV10": 3.18, "optB88-vdW": 3.05, "RPBE": 3.29, "range": "0.30 eV, 10% of their mean size (0.19 eV without RPBE)"}, "reaction_energy_eV": {"rev-vdW-DF2": 1.87, "r²SCAN+rVV10": 1.95, "optB88-vdW": 1.89, "RPBE": 2.16, "range": "0.29 eV, 15% of their mean size (0.08 eV without RPBE)", "signs": "agree"}, "rates": {"about": "By transition-state theory, at kT/h over the highest in free energy of the top and the two sides, with no tunnelling, diffusion or count of equivalent paths. Where two fragments meet, a constant is per site, and is to be multiplied by both coverages. The adsorbate's atoms vibrate harmonically on a rigid slab, with imaginary modes and those under 50 cm⁻¹ raised to that, which understates the entropy of what is loosely bound.", "°C": [200, 300, 400], "forward": {"rev-vdW-DF2_zero_point_change_to_the_top_eV": -0.09, "rev-vdW-DF2_prefactor_over_the_top_at_300_°C_per_s": "6.0e+11", "log10_rate_constant_per_s": {"rev-vdW-DF2": [-19.2, -13.7, -9.9], "r²SCAN+rVV10": [-21.2, -15.4, -11.3], "optB88-vdW": [-19.7, -14.2, -10.3], "RPBE": [-22.3, -16.3, -12.1], "range": [3.1, 2.6, 2.2], "range_without_RPBE": [2.0, 1.7, 1.4]}}, "backward": {"rev-vdW-DF2_zero_point_change_to_the_top_eV": -0.06, "rev-vdW-DF2_prefactor_over_the_top_at_300_°C_per_s": "1.4e+12", "log10_rate_constant_per_s": {"rev-vdW-DF2": [0.8, 2.8, 4.2], "r²SCAN+rVV10": [-0.3, 1.9, 3.4], "optB88-vdW": [0.5, 2.5, 4.0], "RPBE": [0.8, 2.8, 4.2], "range": [1.1, 0.9, 0.8], "range_without_RPBE": [1.1, 0.9, 0.8]}}}, "in_rev-vdW-DF2": {"apart": {"Zr(Cp)*": "Zr to 4 Si and 2 Zr", "Zr*": "Zr to 4 Si and 3 Zr", "(Cp)*": "C to 1 Si; C to 1 Zr"}, "along_the_path": {"before": {"eV_against_the_top_on_the_structures_mesh": -2.98, "parting_Zr1–C4_Å": 2.49, "bonded": "Zr to 4 Si and 2 Zr"}, "top": {"eV_against_the_top_on_the_structures_mesh": 0.0, "parting_Zr1–C4_Å": 2.36, "bonded": "Zr to 4 Si and 3 Zr; C to 1 Si (×2)"}, "after": {"eV_against_the_top_on_the_structures_mesh": -0.59, "parting_Zr1–C4_Å": 2.34, "bonded": "Zr to 4 Si and 3 Zr; C to 1 Si (×2); C to 1 Zr; C to 2 Zr"}}, "at_the_top": {"bonds_to_the_slab_Å": {"Zr1–Si(s)": [2.57, 2.7, 2.81, 3.13], "Zr1–Zr(s)": [2.92, 3.19, 3.85], "C2–Si(s)": [2.3], "C10–Si(s)": [2.05]}, "own_bonds_Å": {"Zr1–C2": 2.68, "Zr1–C4": 2.36, "C2–C4": 1.45, "Zr1–C6": 2.61, "C4–C6": 1.44, "C6–C8": 1.39, "C2–C10": 1.53, "C8–C10": 1.5}, "bader_charge_e": 0.22, "bader_charges_e": {"Zr1": 1.23, "C2": -0.26, "C4": -0.26, "C6": -0.14, "C8": -0.11, "C10": -0.49}, "work_function_eV": {"clean": 4.95, "with_it": 3.8}, "d_band_centre_of_the_bonded_atoms_when_clean_eV": 1.3, "largest_move_of_a_slab_atom_Å": 0.98, "wavenumbers_cm-1": "70 94 114 127 163 179 201 216 321 538 575 607 711 754 787 871 876 901 950 994 1009 1026 1069 1132 1221 1265 1349 1411 2773 3048 3076 3104 3128", "structure_Å": "Zr1 0.00 0.00 0.72; C2 2.39 0.69 1.72; H3 3.31 0.10 1.71; C4 1.32 0.34 2.64; H5 1.28 -0.56 3.25; C6 0.50 1.52 2.78; H7 -0.43 1.58 3.35; C8 1.07 2.57 2.08; H9 0.67 3.58 2.06; C10 2.47 2.22 1.66; H11 3.16 2.57 2.47; Si(s) 0.25 -0.51 -2.03; Zr(s) 2.59 -2.01 -1.30; Zr(s) -0.20 2.24 -1.15; Zr(s) -2.39 -0.98 -1.15; Si(s) -0.09 -2.49 -0.30; Si(s) 2.13 0.62 -0.56; Si(s) -2.65 1.54 0.06; Si(s) 3.40 3.14 0.08"}}, "doubts": ["Some of these results are doubtful; see the notes after them."], "notes_on_the_results": {"doubts": ["On a rigid slab the saddle has no imaginary mode, so its lowest one is left out of the rates.", "The top moves an atom of the slab by 0.98 Å, so it doesn't simply lie on the face as that was cut."]}, "run_times": ["a search for a fragment's poses with the learned potential PET-MAD (65 atoms): 750 s on 16 vCPUs (Intel Xeon).", "a search for a step's saddles with the learned potential PET-MAD, 2 runs (65 atoms): 1,126 to 1,476 s each on 16 vCPUs (AMD EPYC, Intel Xeon).", "rev-vdW-DF2 search for a saddle and its ends in our DFT code, with the learned potential PET-MAD choosing the steps, 3 runs (65 atoms): 327 to 525 s each on 16 vCPUs (AMD EPYC, Intel Xeon).", "rev-vdW-DF2 relaxation of a slab in our DFT code (54 atoms): 18 s on 16 vCPUs (AMD EPYC).", "rev-vdW-DF2 single point on a slab in our DFT code, with a search for lower electronic states, 3 runs (54 to 65 atoms): 10 to 330 s each on 16 vCPUs (AMD EPYC, Intel Xeon).", "r²SCAN+rVV10 single point on a slab in our DFT code, with a search for lower electronic states, 2 runs (54 to 65 atoms): 227 to 242 s each on 16 vCPUs (Intel Xeon).", "optB88-vdW single point on a slab in our DFT code, with a search for lower electronic states, 2 runs (54 to 65 atoms): 51 to 75 s each on 16 vCPUs (Intel Xeon).", "RPBE single point on a slab in our DFT code, with a search for lower electronic states, 2 runs (54 to 65 atoms): 34 to 42 s each on 16 vCPUs (AMD EPYC, Intel Xeon).", "searches for saddles and their ends with a learned potential, and not DFT (65 atoms): 10 s on one shared H100.", "rev-vdW-DF2 force constants of an adsorbate by finite differences in our DFT code, 2 runs (65 atoms): 439 to 465 s each on 16 vCPUs (AMD EPYC, Intel Xeon)."]}